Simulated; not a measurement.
{"formula": "Ta2MoGa", "space_group": "P4/mmm", "property": "Bader charges", "method": {"name": "r²SCAN, with Bader's analysis of the density", "program": "our DFT code", "known_error": "In our tests on over 100 crystals, our DFT code's and VASP's mean charges of an element differed by 0.01 e in the median, and by about 0.3 e at most, in perchlorates, where our DFT code's match a calculation with all the electrons."}, "notes": ["A Bader charge is not an oxidation state: in a salt it's usually smaller, and in an alloy it also counts how the atoms share the space.", "Our own script averages the atoms' charges, and gives any maximum of the density on a bond between two like atoms of a non-metal or metalloid to those atoms.", "Electrons between the atoms, as in an electride, count as an atom's unless the density has a maximum there.", "The values leave out spin–orbit coupling."], "values": {"mean_charges_e": {"Ta": 0.61, "Mo": -0.52, "Ga": -0.7}, "mean_basin_volumes_Å3": {"Ta": 16.0, "Mo": 17.7, "Ga": 16.4}}, "structure": {"cell": {"a": 3.34, "c": 5.923}, "sites": [["Ta", "2g", 0, 0, 0.2488], ["Mo", "1c", 0.5, 0.5, 0], ["Ga", "1d", 0.5, 0.5, 0.5]], "relaxed_in": "r²SCAN", "starting_structure": "a calculated one from the Alexandria database"}, "ground_state": {"method": "r²SCAN", "program": "our DFT code", "energy_above_hull_meV_per_atom": 92, "magnetic_order": "none"}, "run_times": {"this_property": ["Our DFT code, r²SCAN single point with Bader charges (4 atoms, 3,150 k-points): 34 s on 4 vCPUs (Intel Xeon)."]}}